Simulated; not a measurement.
{"material": "amorphous Al₇₁Si₁₅Ca₁₄ oxide", "nominal_atomic_percent": {"Al": 28.34, "Ca": 5.59, "O": 60.08, "Si": 5.99}, "how_its_cells_were_made": "The learned potential PET-MAD-S 1.6 cooled 6 melts of about 99 atoms (starting temperature 3200 to 3700 K) at 70 to 81 K/ps, with its pressure corrected to DFT's, to 45% of their starting temperature, and then to 300 K in a few ps. VASP, in r²SCAN+rVV10 without spin, then relaxed each glass's atoms and volume at 0 K. Springs kept the hot anions from pairing. So fast a quench leaves more disorder than a real glass has, and the composition may really crystallise or unmix.", "cell": "Number 1 of 6. One cell's values scatter about the glass's.", "atoms_in_the_cell": {"Al": 28, "Ca": 6, "O": 60, "Si": 6}, "structure": {"method": "A learned potential's quench, last relaxed in r²SCAN+rVV10 by our DFT code.", "cubic_cell_side_angstrom": 10.468, "positions_angstrom": {"Al": [[8.5, 7.4, 5.54], [0.76, 6.95, 6.17], [6.09, 5.17, 9.88], [7.18, 4.09, 3.09], [3.42, 9.55, 10.15], [1.63, 8.54, 2.97], [9.91, 1.77, 10.18], [7.61, 3.0, 5.6], [2.7, 2.82, 2.87], [4.71, 9.48, 7.56], [7.86, 2.84, 8.52], [4.11, 10.33, 2.15], [5.39, 1.18, 9.09], [1.11, 0.64, 1.55], [4.99, 5.05, 4.44], [8.91, 4.11, 0.41], [9.68, 5.09, 4.39], [9.39, 9.32, 1.25], [7.06, 9.49, 3.23], [0.26, 6.74, 1.14], [2.15, 0.35, 6.99], [10.14, 9.67, 6.96], [6.39, 8.42, 0.48], [7.85, 10.11, 8.97], [7.48, 1.48, 1.48], [5.07, 2.69, 1.0], [7.28, 10.22, 6.01], [7.79, 6.62, 2.44]], "Ca": [[3.3, 6.01, 7.83], [0.12, 4.16, 7.47], [5.15, 1.52, 4.69], [4.11, 6.23, 1.51], [4.16, 8.41, 4.98], [10.22, 1.6, 4.49]], "O": [[1.38, 1.7, 2.98], [1.04, 3.13, 5.65], [8.49, 1.25, 9.21], [5.55, 10.32, 3.23], [8.53, 3.38, 6.99], [7.62, 1.28, 5.21], [1.04, 2.31, 0.48], [3.56, 5.98, 3.68], [8.48, 6.4, 4.07], [6.31, 2.17, 7.97], [6.15, 3.68, 4.86], [1.78, 7.16, 1.88], [0.76, 9.47, 8.31], [0.18, 4.96, 0.7], [8.65, 3.65, 4.19], [0.12, 7.72, 10.17], [5.08, 6.16, 5.79], [4.09, 2.42, 9.65], [6.04, 6.79, 0.05], [6.11, 1.38, 0.3], [3.43, 3.5, 4.44], [7.69, 8.94, 4.8], [5.05, 4.39, 0.58], [7.43, 6.95, 6.83], [6.49, 2.67, 2.35], [9.91, 5.75, 5.98], [1.15, 6.86, 7.91], [7.97, 9.12, 10.43], [5.59, 5.36, 8.2], [0.58, 0.36, 6.1], [8.16, 10.46, 2.22], [9.28, 7.52, 1.81], [10.28, 0.17, 0.37], [1.81, 1.71, 8.23], [3.21, 3.65, 7.26], [3.16, 9.31, 3.25], [2.7, 8.06, 9.58], [0.79, 5.14, 3.59], [6.76, 8.06, 2.24], [8.18, 4.99, 1.81], [7.5, 4.17, 9.75], [2.64, 10.45, 0.95], [2.52, 4.1, 1.66], [6.08, 5.52, 3.1], [8.9, 2.45, 1.12], [0.37, 9.64, 2.49], [4.03, 1.82, 2.23], [9.74, 3.37, 9.37], [4.82, 9.24, 0.76], [1.5, 7.55, 4.48], [3.07, 9.32, 6.7], [9.99, 8.21, 6.06], [6.15, 9.98, 8.72], [2.13, 5.73, 5.86], [3.15, 1.44, 5.9], [8.43, 9.89, 7.32], [5.55, 10.06, 6.1], [3.88, 0.07, 8.77], [2.11, 4.16, 9.46], [4.97, 7.75, 7.67]], "Si": [[1.43, 3.88, 0.49], [1.16, 8.06, 9.01], [2.03, 5.97, 4.23], [2.85, 2.84, 8.7], [2.62, 2.96, 5.83], [5.93, 6.55, 7.14]]}}, "density": {"method": "The volume that VASP's r²SCAN+rVV10 gave after the learned potential's quench.", "known_error": "It was 4% from the measured density (root mean square) in 45 oxide glasses and dense films.", "g_per_cm3": 3.08}, "thermal_conductivity": {"method": "Calculated by the harmonic theory of Allen and Feldman, in r²SCAN+rVV10 without spin, by our plane-wave PAW DFT code. That relaxed the cell's atoms again at its volume, to 0.003 eV/Å, and found its force constants by perturbation theory, at 500 eV and Γ. They were interpolated to 4×4×4 wavevectors, with the long-ranged forces of the Born charges. A mode's diffusivity sums its couplings to the others by the heat flux, and we gave that sum's delta function a Gaussian's standard deviation of 1.5 meV, which is four spacings of the lower half of the modes. The modes have Bose–Einstein statistics, and the structure is frozen at every temperature. Anharmonicity, the long free paths of sound waves, any electrons' heat and a film's interfaces are left out.", "known_error": "It usually reads low, and it failed its check on films. For about 55 bulk oxide glasses at room temperature, it gave a median 0.8 of the measured value, and 0.65 to 1.1 for eight in ten. About a quarter of those were measured as diffusivities, which we multiplied by our own heat capacities. For 19 oxide and nitride films the median was 0.8 too, but that range was 0.5 to 1.6, and it predicted the changes between one laboratory's films no better than assuming none. In–Zn and In–Ga–Zn oxides read 0.45 to 0.75, and no oxide of Hf or Zr could be checked. Other temperatures are nearly unchecked, and the cold values can be much lower still, as Si₃N₄'s was at 100 K.", "at_300_k_w_per_m_k": 1.27, "along_x_y_and_z_at_300_k_w_per_m_k": [1.34, 1.26, 1.21], "by_temperature_w_per_m_k": {"100 K": 0.538, "150 K": 0.811, "200 K": 1.01, "250 K": 1.16, "300 K": 1.27, "400 K": 1.41, "500 K": 1.49, "600 K": 1.54}}, "dielectric_response": {"method": "Perturbation theory in r²SCAN+rVV10 by our DFT code, on a shifted 2×2×2 mesh, with the ions' part from the harmonic modes at Γ. One soft mode can dominate that part in a cell.", "known_error": "These weren't themselves checked against measurements. In 356 oxide cells both constants were a median 2% above those of a method in VASP, whose static constant erred by about 25% against measured oxides. That one was 1.6 to 1.8 times too high for five of nine films with much La or Zr, and only 0.4 to 0.6 of the four highest measured constants, those of Nb₂O₅, SrTa₂O₆, LaLuO₃ and a bismuth borate.", "electronic_dielectric_constant": 2.79, "static_dielectric_constant": 10.2, "mean_born_charges_e": {"Al": 2.73, "Ca": 2.4, "O": -1.83, "Si": 3.12}}, "run_times": ["r²SCAN+rVV10 relaxation, perturbation theory with a field and Allen–Feldman sums in our DFT code (100 atoms): 367 s on 16 vCPUs (AMD EPYC)."]}